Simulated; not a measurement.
{"formula": "MgHfCoRh", "space_group": "P4mm", "property": "magnetic ground state among collinear orders", "method": {"name": "r²SCAN", "program": "dft", "known_error": "On metals of V to Ni other than oxides and halides in our tests, it told rightly whether a magnet has a net moment or is an antiferromagnet in 82 of 96, made strong magnets' net moments 14% too large on average, and gave moments to 13 of 22 that have no magnetic order. Its competing phases and elements may have used any of our builds. Put on one zero, their energies agreed within 0.13 meV per atom in nine of ten, but about one magnetic run in fifty ended in another state."}, "notes": ["The moments are spins alone, and a site's is that within a sphere whose radius is about 0.4 of its atom's shortest bond.", "The values with spin–orbit coupling rest on a further run, with no atom moved and the spins started along c. All the others leave it out.", "r²SCAN puts the magnetic metals Cr, Fe and Co too low in energy beside many of their compounds, so one that has been made can seem unstable, most of all where that element is among its competing phases.", "Plain r²SCAN's moments in the antiferromagnetic metals that we tested were about right where the measured ones are large, but 1 to 2 μB too high where those are about 2 μB or less. Plain r²SCAN also gives moments, small or large, to many metals that have no magnetic order."], "caution": "Some of these results are doubtful; see the notes after them.", "structure": {"cell": {"a": 3.169, "c": 6.164}, "sites": [["Mg", "1a", 0, 0, 0], ["Hf", "1a", 0, 0, 0.4877], ["Co", "1b", 0.5, 0.5, 0.2514], ["Rh", "1b", 0.5, 0.5, 0.742]], "relaxed_in": "r²SCAN", "starting_structure": "a calculated one from the Alexandria database"}, "values": {"magnetic_order": "antiferromagnetic", "kind_of_order_is_decided_in_this_method": true, "net_moment_μB_per_formula_unit": 0.0, "site_moments_μB": {"Mg": [0.04, -0.04], "Hf": [0.14, -0.14], "Co": [1.08, -1.08], "Rh": [0.05, -0.05]}, "with_spin_orbit": {"sizes_of_spin_moments_μB": {"Co": 1.11}}, "without_it_on_the_same_k_points": {"sizes_of_spin_moments_μB": {"Co": 1.11}}, "list_of_orders": [{"order": "the ground state's order (spins opposed in none of the Co–Co pairs at 3.16 Å and all at 6.17 Å)", "energy_meV_per_magnetic_atom": -9.7}, {"order": "spins opposed in none of the Co–Co pairs at 3.16 Å and half at 6.17 Å", "energy_meV_per_magnetic_atom": -6.4}, {"order": "parallel spins", "energy_meV_per_magnetic_atom": 0}, {"order": "spins opposed in half of the Co–Co pairs at 3.16 Å and none at 6.17 Å", "energy_meV_per_magnetic_atom": 43}, {"order": "spins opposed in all of the Co–Co pairs at 3.16 Å and none at 6.17 Å", "energy_meV_per_magnetic_atom": 108}]}, "ground_state": {"method": "r²SCAN", "program": "dft", "energy_above_hull_meV_per_atom": 63}, "notes_on_the_results": {"notes": ["By their coarse meshes of k-points, the list's energies can be several meV off.", "Spins are parallel out to 4.48 Å, and opposed in all of the Co–Co pairs at 6.16 Å and in none at 6.34 Å. The spins form alternating (001) layers, 6.2 Å apart.", "This is the lowest state found from eight collinear starts. The list's distances and energies, per Co, are from rougher runs with fewer k-points, on the structure relaxed from parallel spins. With the two compared states relaxed and with the full k-points, this state lies 7.9 meV per Co below parallel spins. The list leaves out further states, from +43 up."]}}